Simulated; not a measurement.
{"formula": "ThRuAl", "space_group": "Pnma", "property": "Mössbauer parameters", "of": {"nucleus": "99Ru"}, "method": {"name": "r²SCAN", "program": "dft", "known_error": "In our tests its isomer shifts missed 11 measured ones by 0.06 mm/s on average, of a range of 1.9."}, "notes": ["The parameters are for atoms at rest. Velocities are for the γ ray of 89.4 keV. The coupling is eQVzz, for the excited level's tabulated quadrupole moment Q of +231 mb (Stone, IAEA, INDC(NDS)-0833, 2021).", "The isomer shift is against Ru metal, from the density at the nucleus by a straight line that is fitted to the measured shifts of 11 sites. Four of those are complex ions, which we calculated in salts of our own choice. We haven't compared this nucleus's calculated couplings with measured ones.", "Spin–orbit coupling is left out, which can move the gradients at and beside Th. In our tests it moved some heavy elements' by next to nothing, and Bi's in Bi₂Se₃ by over half."], "values": {"sites": {"Ru": {"isomer_shift_mm_per_s": -0.01, "quadrupole_coupling_mm_per_s": 0.75, "Vzz_1e21_V_per_m2": 9.73, "asymmetry": 0.7, "Vzz_axis": "at 45° to its shortest bond (to Al)"}}}, "structure": {"cell": {"a": 6.934, "b": 4.196, "c": 8.305}, "sites": [["Th", "4c", 0.0393, 0.25, 0.1819], ["Ru", "4c", 0.2538, 0.25, 0.8746], ["Al", "4c", 0.1258, 0.25, 0.5553]], "relaxed_in": "r²SCAN", "starting_structure": "a calculated one from the Alexandria database"}, "ground_state": {"method": "r²SCAN", "program": "dft", "energy_above_hull_meV_per_atom": 0, "magnetic_order": "none"}, "notes_on_the_results": {"notes": ["By Löwdin's projections, Ru's d orbitals hold 7.51 electrons, and dxy + dx²−y² − (dxz + dyz)/2 − dz² is −0.06, with z along the axis of Vzz. These counts move charge from anions to cations, so they compare only between sites with like neighbours, and to about 0.03 electron. A positive imbalance makes Vzz more positive, but uneven p orbitals, which aren't counted, often outweigh it."]}, "run_times": {"this_property": ["r²SCAN single point with electric field gradients (12 atoms, 770 k-points): 20 s on 16 vCPUs (Intel Xeon).", "r²SCAN single point with electric field gradients (12 atoms, 360 k-points): 31 s on 4 vCPUs (Intel Xeon).", "r²SCAN single point (12 atoms, 360 k-points): 60 s on 4 vCPUs (Intel Xeon).", "Together these used 11 vCPU-minutes."]}}